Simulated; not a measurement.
{"formula": "Pt2AuIn", "space_group": "I4/mmm", "property": "orbital make-up of the electronic states", "method": {"name": "r²SCAN, with Löwdin's projections of the states", "program": "our DFT code", "known_error": "In our tests on 61 crystals, our DFT code and VASP agreed within 0.05 eV on a centre and 1 point on a share nine times in ten, but another choice of orbitals often changes a share by 10 to 60% of itself, and typically moves a centre by 0.1 eV, or by 0.3 for an early metal's d and 0.7 for a metal's p."}, "notes": ["Our DFT code projects the states on free atoms' orbitals, made orthogonal by Löwdin's method, and our own script averages over energy, so counts and shares are approximate.", "A shell's centre is the mean energy of the middle 80% of its filled states, over all its element's atoms, and its marks are the means around their 10% and 90% points. Its count includes its share of the bonds, so a formally empty shell has one too.", "Energies are from the Fermi level, and states are counted down to −12 eV, or −17 for In 5s and In 5p. A shell may have gaps between its marks, so its centre is a mean and needn't be a level. Weight in a distant band can pull a mark far out, and the centre too.", "Densities of states are of both spins, and are converged to about 5%, except beside narrow peaks and in dips. Those at the Fermi level are averaged over about 0.1 eV, so beside a steep edge they take in its tail.", "The rest of the states lies in shells that aren't named, such as most elements' outer s, or in no orbital, as between the atoms. Most metals' empty p shells aren't projected on, so their neighbours' counts and shares take in part of that weight.", "These states are calculated without spin–orbit coupling, which would split Au 5d, In 5p and Pt 5d."], "values": {"filled_shells": {"Pt 5d": {"electrons_per_atom": 9.1, "centre_eV": -2.99, "lower_mark_eV": -5.6, "upper_mark_eV": -1.2}, "Au 5d": {"electrons_per_atom": 9.7, "centre_eV": -4.63, "lower_mark_eV": -6.1, "upper_mark_eV": -1.9}, "In 5s": {"electrons_per_atom": 1.2, "centre_eV": -6.78, "lower_mark_eV": -9.1, "upper_mark_eV": -1.9}, "In 5p": {"electrons_per_atom": 2.2, "centre_eV": -4.52, "lower_mark_eV": -7.5, "upper_mark_eV": -1.1}}, "states_at_the_fermi_level_per_eV_per_atom": 0.27, "mean_states_per_eV_per_atom_in_ranges_from_the_fermi_level": {"−1.5 to 0 eV": 0.76, "−0.3 to 0 eV": 0.31, "0 to 0.3 eV": 0.23, "0 to 1.5 eV": 0.31}, "shares_at_the_fermi_level_percent": {"Pt 5d": 46, "In 5p": 20, "Au 5d": 9, "In 5s": 5, "the rest": 19}, "states_at_the_fermi_level_per_eV_per_atom_of_its_element": {"Pt 5d": 0.25, "Au 5d": 0.1, "In 5s": 0.058, "In 5p": 0.22}}, "structure": {"cell": {"a": 4.168, "c": 7.751}, "sites": [["Pt", "4d", 0, 0.5, 0.25], ["Au", "2a", 0, 0, 0], ["In", "2b", 0, 0, 0.5]], "relaxed_in": "r²SCAN", "starting_structure": "a calculated one from the Alexandria database"}, "ground_state": {"method": "r²SCAN", "program": "our DFT code", "energy_above_hull_meV_per_atom": 40, "magnetic_order": "none"}, "notes_on_the_results": {"notes": ["Within 1.5 eV of the Fermi level the density of states, per eV and atom and averaged over about 0.1 eV, is highest (1.57) at −1.20 eV. Within 1.5 eV of the Fermi level it is lowest (0.23) at +0.30 eV.", "The remaining notes are on the crystal's structure and ground state.", "Another structure of this formula, one built by analogy with a form of Pt₂CuIn, in space group P4/mmm, lies 28 meV per atom below the crystal."]}, "run_times": {"this_property": ["Our DFT code, r²SCAN single point with density of states (4 atoms, 10×10×10 k-mesh, 18×18×18 k-mesh for the density of states): 28 s on 4 vCPUs (AMD EPYC)."]}}